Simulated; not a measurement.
{"formula": "Sc3Pd4Ga", "space_group": "P4/mmm", "property": "relaxed structure and formation energy", "method": {"name": "r²SCAN", "program": "dft", "known_error": "On alloys and other crystals with few anions or none in our tests, it missed measured formation enthalpies by 0.05 eV per atom and volumes by 1.5% on average. Its competing phases and elements may have used any of our builds. Put on one zero, their energies agreed within 0.13 meV per atom in nine of ten, but about one magnetic run in fifty ended in another state."}, "notes": ["A learned potential took the relaxation's first steps, and DFT finished it. No distortion of lower symmetry was looked for, except any that an order of spins or orbitals brings, so the crystal may be unstable against one.", "The hull is built from a list of measured and predicted phases of these elements, in the same method. Most of those were relaxed by a learned potential and then loosely by DFT, which in a few left the potential's cell as it was.", "In our tests the cohesive energies of 22 transition metals missed by 0.4 eV per atom on average, and a compound carries its elements' errors in proportion.", "The states at the Fermi level are averaged over about 0.1 eV.", "A label such as Sc1 counts that element's sites, in the structure's order.", "The formation energy is relative to hcp Sc (ferromagnetic in r²SCAN, unlike the real metal; the moments lower that metal by about 40 meV per Sc atom), fcc Pd (ferromagnetic in r²SCAN, unlike the real metal; the moments lower that metal by about 10 meV per Pd atom) and α-Ga.", "Our list of phases has no other structure of this formula, so none was compared."], "structure": {"cell": {"a": 4.575, "c": 6.47}, "sites": [["Sc", "1a", 0, 0, 0], ["Sc", "1b", 0, 0, 0.5], ["Sc", "1c", 0.5, 0.5, 0], ["Pd", "4i", 0, 0.5, 0.2546], ["Ga", "1d", 0.5, 0.5, 0.5]], "relaxed_in": "r²SCAN", "before_relaxation": {"source": "a calculated one from the Alexandria database", "space_group": "P4/mmm", "cell": {"a": 4.61, "c": 6.503}, "sites": [["Sc", "1a", 0, 0, 0], ["Sc", "1b", 0, 0, 0.5], ["Sc", "1c", 0.5, 0.5, 0], ["Pd", "4i", 0, 0.5, 0.2526], ["Ga", "1d", 0.5, 0.5, 0.5]]}}, "values": {"formation_energy_eV_per_atom": -0.858, "energy_above_hull_meV_per_atom": 50, "cohesive_energy_eV_per_atom": 4.77, "band_gap_eV": 0.0, "states_at_fermi_level_per_eV_per_atom": 0.54, "unenhanced_sommerfeld_coefficient_mJ_per_K2_per_mol_of_atoms": 1.27, "density_g_per_cm3": 7.73, "volume_Å3_per_atom": 16.93, "magnetic_order": "none", "dimensions_of_bonding": 3, "is_polar": false, "nearest_neighbours_Å": {"Pd–Ga": 2.78, "Sc–Pd": 2.78}, "neighbours": {"Sc1": "8 Pd at 2.82 Å and 6 Sc (2 at 3.23 and 4 at 3.24 Å)", "Sc2": "8 Pd at 2.78 Å, 2 Sc at 3.23 Å and 4 Ga at 3.24 Å", "Sc3": "8 Pd at 2.82 Å, 2 Ga at 3.23 Å and 4 Sc at 3.24 Å", "Pd": "6 Sc (2 at 2.78 and 4 at 2.82 Å), 2 Ga at 2.78 Å and 6 Pd (1 at 3.18, 4 at 3.24 and 1 at 3.29 Å)", "Ga": "8 Pd at 2.78 Å and 6 Sc (2 at 3.23 and 4 at 3.24 Å)"}, "lowest_mixture_of_other_formulas": [{"formula": "ScPdGa", "space_group": "Pnma", "share_of_atoms": 0.375, "formation_energy_eV_per_atom": -0.892, "structure_is_from": "the Materials Project"}, {"formula": "Sc3Pd5", "space_group": "Cmcm", "share_of_atoms": 0.333, "formation_energy_eV_per_atom": -0.917, "structure_is_from": "OQMD"}, {"formula": "Sc3Pd4", "space_group": "R-3", "share_of_atoms": 0.292, "formation_energy_eV_per_atom": -0.918, "structure_is_by_analogy": true}], "energy_above_that_mixture_meV_per_atom": 50}, "notes_on_the_results": {"notes": ["No lower state came from starting with parallel or opposed spins."]}, "run_times": {"relaxation_and_ground_state": ["The learned potential PET-MAD, first guess at the structure, which DFT may not use (8 atoms): 14 s on 4 vCPUs (AMD EPYC).", "r²SCAN single point, 9 runs (8 atoms): from 7 s (256 k-points, light settings) to 12 s (256 k-points, spin-polarised, light settings) on 4 vCPUs (AMD EPYC), summing to 94 s.", "r²SCAN single point, 2 runs (16 atoms, 128 k-points, spin-polarised, light settings): 11 to 13 s each on 16 vCPUs (AMD EPYC).", "r²SCAN relaxation (8 atoms, 256 k-points, 5 steps): 18 s on 4 vCPUs (AMD EPYC).", "r²SCAN relaxation (8 atoms, 640 k-points, 6 steps): 13 s on 16 vCPUs (AMD EPYC).", "r²SCAN single point with band energies (8 atoms, 360 k-points, bands at 157 k-points): 21 s on 4 vCPUs (AMD EPYC).", "Together these used 20 vCPU-minutes."]}}